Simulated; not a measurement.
{"material": "amorphous SiO₂/largely crystalline HfO₂ with an oxide layer of 75% Al and 25% La", "family": "dipole layers between amorphous silica and largely crystalline hafnia", "design": {"dopant": "Al", "codopant": "La", "share": 25}, "added_cations_1e14_per_cm2": {"Al": 5.44, "La": 1.81}, "method": "Learned potentials made this structure. NEP89 quenched the two films, and PET-MAD relaxed them, and then, with every mass set to 25 u, melted the middle of the stack at 5000 K, held it at 3200 K for 4.5 ps, cooled it to 1400 K in 9 ps and then to 100 K, and relaxed it. r²SCAN at 500 eV (PAW, Γ point, dipole correction) then relaxed it for up to 12 steps, towards 0.12 eV/Å. Atoms tagged 0 stayed where the potentials put them, and those tagged 2 moved as one body. The undoped stacks' and crystalline oxides' values were calculated beforehand in the DFT code, with the same PAW files. A threshold shift is the vacuum step of a blank, which is the same stack with a layer of HfO₂, less this stack's.", "check_against_measurements": "This method missed its check: for six elements, differences between mean shifts were 0.32 V off, where 0.25 was allowed and predicting no change gives 0.44. That supports a large change's direction, and not its size. The other quantities are unchecked. Measured with Al alone, in other stacks: +40 mV for each 10¹⁴/cm² (Suarez-Segovia et al., IEEE Electron Device Letters), and +0.12 V for 0.56 nm of its oxide (Zheng et al., IEEE Transactions on Electron Devices, 2022).", "limits": "There is no silicon channel, gate metal or fixed charge, and the layer was put at the interface by hand. The potentials have no explicit long-range electrostatics. PET-MAD's energies favour large dipoles more than r²SCAN's do, so it probably exaggerates differences between layers. The slab's free faces can set its gap. The melt's height is fixed by an assumed volume for each oxide, which the added thickness mostly repeats.", "note": "This is one small glass. Its step scatters from glass to glass by 0.6 to 1.2 V, depending on the layer, so only the mean of many is a prediction. A state's shares are as the DFT code divides it among the atoms, and another division would give other shares.", "zero_of_the_shifts": "The blank only adds HfO₂ to HfO₂, which should shift nothing, yet its vacuum step lies 0.26 ± 0.05 V from that of the stack with no layer, for an unknown cause. So the zero of these shifts is unsure by about that much, and those from the blank were mostly more negative than the measured ones. This layer's mean shift is negative from the blank and positive from the stack with no layer, so the calculation doesn't show which way it moves a threshold.", "threshold_shift_of_all_cells_V": {"mean": -0.22, "standard_error": 0.081, "cells": 126, "mean_from_the_stack_with_no_layer": 0.052}, "r2SCAN": {"vacuum_step_hafnia_less_silica_eV": -1.392, "slab_gap_eV": 4.001, "highest_filled_state_shares": {"Si": 0.0, "O": 0.93, "Hf": 0.07, "Al": 0.0, "La": 0.0}, "lowest_empty_state_shares": {"Si": 0.01, "O": 0.5, "Hf": 0.31, "Al": 0.05, "La": 0.13}, "threshold_shift_V": 0.54, "largest_force_left_eV_per_angstrom": 0.101, "dopants": {"Al": {"effective_coordination_number": 4.15, "oxygen_bond_angstrom": 1.797, "share_of_its_oxygens_on_Si": 0.11, "share_of_its_oxygens_on_Hf": 0.79}, "La": {"effective_coordination_number": 4.39, "oxygen_bond_angstrom": 2.371, "share_of_its_oxygens_on_Si": 0.22, "share_of_its_oxygens_on_Hf": 0.67}}, "Si_O_Si_bridges": 45, "oxygens_on_one_Si": 6, "O_O_bonds": 0}, "structure_from_the_learned_potentials": {"cell_angstrom": [10.5, 10.5, 29.0], "elements": "Si O Si O O O O O O Si O O O O Si Si O Si O Si O O O O Si O Si Si O O Si O O Si Si Si O O O Si O Si O O O Si Si Si Si O O O O O O O O O O O Si Si O O Si O O Si O O O O O O O Hf Hf O O Hf O O O Hf O O Hf O Hf O O Hf O Hf O O Hf Hf O O Hf O O Hf O O O O Hf Hf Hf O O O O O Hf O Hf O O O O O O O O Hf Hf O O O Hf Hf Hf O O O O O O Hf Hf O Al La Al Al O O Al O Al O O Al O O La O O O O O", "tags": "00010100001101010001111001111001111101100101001000011001000111011110001111212111112121212121211111221211212122221112212222211211122122121222122211111111111111111111", "positions_angstrom": [[9.522, 5.212, 6.592], [1.116, 10.161, 7.803], [8.882, 2.516, 6.585], [1.73, 10.238, 12.386], [2.77, 6.05, 5.76], [8.131, 2.824, 12.732], [8.828, 3.955, 5.808], [6.67, 3.954, 9.158], [2.35, 8.626, 5.878], [1.227, 9.735, 6.213], [2.328, 7.268, 12.701], [0.895, 1.965, 15.49], [7.623, 1.512, 6.318], [4.627, 8.278, 10.258], [9.323, 7.994, 6.532], [3.333, 4.436, 9.343], [2.025, 3.406, 5.497], [4.542, 7.228, 9.043], [2.175, 1.933, 7.548], [2.869, 0.41, 11.386], [8.673, 1.209, 10.75], [0.77, 1.859, 9.66], [2.61, 2.006, 11.613], [5.944, 7.46, 8.224], [6.15, 8.318, 6.844], [4.343, 10.366, 11.739], [0.899, 7.272, 11.954], [9.955, 7.936, 9.644], [2.656, 0.176, 9.779], [8.635, 5.38, 7.96], [1.447, 2.0, 6.091], [8.893, 6.922, 10.315], [6.09, 2.325, 11.15], [9.08, 5.685, 11.359], [9.284, 1.904, 12.077], [1.377, 2.784, 10.87], [1.71, 0.561, 5.37], [4.226, 3.116, 9.561], [6.77, 9.877, 10.557], [3.375, 7.465, 6.328], [9.518, 6.581, 5.75], [6.476, 2.773, 12.671], [7.717, 8.217, 6.424], [4.192, 5.77, 9.705], [3.365, 7.484, 7.953], [2.111, 4.739, 6.473], [0.37, 9.885, 13.195], [8.258, 4.146, 8.935], [6.875, 0.624, 7.484], [3.033, 4.495, 7.769], [9.944, 7.774, 8.038], [6.136, 1.657, 13.795], [0.116, 2.821, 11.895], [5.924, 9.937, 6.936], [8.842, 2.826, 8.183], [9.479, 9.399, 10.142], [4.935, 7.755, 5.873], [0.576, 4.932, 6.972], [10.242, 9.147, 5.844], [0.914, 7.678, 10.357], [8.202, 10.359, 9.966], [5.764, 2.688, 9.603], [5.98, 1.523, 8.477], [7.975, 5.761, 12.497], [5.454, 9.22, 11.3], [8.96, 4.367, 10.383], [0.077, 5.866, 12.037], [1.67, 0.915, 8.7], [10.326, 1.927, 6.213], [8.086, 10.448, 8.33], [1.994, 4.178, 10.271], [5.969, 8.39, 12.567], [0.62, 8.856, 17.677], [10.015, 1.038, 17.816], [1.44, 4.636, 23.626], [6.111, 1.944, 15.739], [8.446, 6.081, 22.095], [10.228, 6.429, 17.623], [6.75, 1.443, 17.912], [5.014, 5.119, 18.413], [6.417, 9.434, 18.647], [3.856, 9.141, 18.005], [6.689, 2.245, 21.62], [2.011, 9.845, 18.639], [1.434, 2.192, 23.563], [1.493, 0.99, 19.944], [3.189, 3.488, 23.202], [6.064, 6.919, 17.61], [6.69, 3.495, 23.206], [3.528, 6.332, 17.464], [4.944, 9.886, 23.622], [3.212, 2.487, 19.504], [10.187, 7.488, 21.605], [2.493, 2.626, 16.415], [8.72, 8.887, 19.405], [1.381, 8.808, 20.097], [10.219, 7.941, 16.068], [6.865, 7.574, 19.503], [6.694, 10.215, 21.809], [8.446, 9.893, 23.62], [8.214, 10.401, 18.266], [3.194, 4.959, 21.81], [6.038, 4.211, 15.836], [10.312, 2.214, 19.466], [10.19, 10.214, 21.798], [5.15, 0.388, 16.38], [3.188, 2.238, 21.614], [2.759, 1.22, 17.816], [4.944, 0.829, 22.1], [10.193, 8.742, 23.188], [1.441, 0.826, 22.087], [10.182, 2.242, 21.608], [4.86, 1.045, 19.675], [4.013, 2.693, 15.171], [8.398, 1.342, 19.917], [8.442, 2.2, 23.572], [4.944, 6.077, 22.099], [3.755, 3.597, 17.801], [3.195, 8.74, 23.192], [6.704, 7.493, 21.613], [3.197, 7.486, 21.61], [3.195, 10.211, 21.802], [4.938, 4.638, 23.63], [8.807, 9.647, 16.463], [8.433, 6.414, 19.892], [1.443, 7.445, 23.558], [5.219, 6.354, 19.959], [10.39, 7.615, 19.48], [9.782, 0.907, 15.716], [8.453, 7.449, 23.57], [6.692, 4.966, 21.816], [0.358, 9.691, 14.829], [8.441, 0.833, 22.094], [1.442, 6.072, 22.091], [6.53, 2.55, 19.566], [4.936, 2.195, 23.576], [1.464, 3.47, 19.367], [4.948, 7.446, 23.568], [8.443, 4.643, 23.627], [10.192, 4.96, 21.806], [4.859, 3.653, 19.975], [6.698, 8.743, 23.198], [10.189, 3.489, 23.198], [1.444, 9.886, 23.613], [4.71, 4.209, 14.612], [8.342, 4.806, 16.784], [4.511, 7.76, 16.992], [2.384, 5.766, 16.277], [1.433, 4.448, 16.865], [4.367, 7.799, 15.22], [5.121, 0.026, 18.097], [9.664, 3.857, 18.504], [3.002, 7.155, 14.29], [8.22, 2.12, 15.738], [9.763, 0.66, 13.14], [0.656, 4.903, 18.52], [8.681, 6.845, 15.433], [10.422, 8.408, 12.69], [6.785, 6.887, 13.909], [1.091, 6.024, 19.83], [6.852, 4.203, 18.478], [3.379, 5.382, 14.778], [5.658, 4.14, 13.124], [1.563, 7.104, 15.442]]}, "structure_after_r2SCAN": {"cell_angstrom": [10.5, 10.5, 29.0], "elements": "Si O Si O O O O O O Si O O O O Si Si O Si O Si O O O O Si O Si Si O O Si O O Si Si Si O O O Si O Si O O O Si Si Si Si O O O O O O O O O O O Si Si O O Si O O Si O O O O O O O Hf Hf O O Hf O O O Hf O O Hf O Hf O O Hf O Hf O O Hf Hf O O Hf O O Hf O O O O Hf Hf Hf O O O O O Hf O Hf O O O O O O O O Hf Hf O O O Hf Hf Hf O O O O O O Hf Hf O Al La Al Al O O Al O Al O O Al O O La O O O O O", "tags": "00010100001101010001111001111001111101100101001000011001000111011110001111212111112121212121211111221211212122221112212222211211122122121222122211111111111111111111", "positions_angstrom": [[9.522, 5.212, 6.592], [1.116, 10.161, 7.803], [8.882, 2.516, 6.585], [1.777, 10.155, 12.3], [2.77, 6.05, 5.76], [8.18, 2.699, 12.72], [8.828, 3.955, 5.808], [6.67, 3.954, 9.158], [2.35, 8.626, 5.878], [1.227, 9.735, 6.213], [2.394, 7.056, 12.479], [0.704, 1.707, 15.196], [7.623, 1.512, 6.318], [4.623, 8.288, 10.246], [9.323, 7.994, 6.532], [3.336, 4.435, 9.344], [2.025, 3.406, 5.497], [4.542, 7.228, 9.043], [2.175, 1.933, 7.548], [2.911, 0.393, 11.352], [8.724, 1.185, 10.685], [0.78, 1.849, 9.669], [2.632, 1.98, 11.616], [5.944, 7.46, 8.224], [6.15, 8.318, 6.844], [4.387, 10.379, 11.705], [0.936, 7.112, 11.817], [9.937, 7.886, 9.632], [2.695, 0.19, 9.745], [8.635, 5.38, 7.96], [1.447, 2.0, 6.091], [8.872, 6.885, 10.314], [6.151, 2.232, 11.074], [9.052, 5.627, 11.338], [9.337, 1.806, 12.036], [1.4, 2.763, 10.879], [1.71, 0.561, 5.37], [4.236, 3.123, 9.571], [6.794, 9.86, 10.528], [3.375, 7.465, 6.328], [9.518, 6.581, 5.75], [6.536, 2.59, 12.6], [7.717, 8.217, 6.424], [4.192, 5.773, 9.708], [3.365, 7.484, 7.953], [2.111, 4.739, 6.473], [0.43, 9.736, 13.078], [8.258, 4.146, 8.935], [6.875, 0.624, 7.484], [3.033, 4.495, 7.769], [9.944, 7.774, 8.038], [6.186, 1.365, 13.593], [0.152, 2.751, 11.921], [5.924, 9.937, 6.936], [8.842, 2.826, 8.183], [9.494, 9.353, 10.144], [4.935, 7.755, 5.873], [0.576, 4.932, 6.972], [10.242, 9.147, 5.844], [0.918, 7.545, 10.241], [8.227, 10.327, 9.948], [5.771, 2.684, 9.58], [5.98, 1.523, 8.477], [7.922, 5.663, 12.438], [5.478, 9.226, 11.271], [8.978, 4.313, 10.368], [0.066, 5.749, 11.981], [1.67, 0.915, 8.7], [10.326, 1.927, 6.213], [8.086, 10.448, 8.33], [2.004, 4.164, 10.284], [5.997, 8.4, 12.53], [0.483, 8.44, 17.404], [9.911, 0.57, 17.488], [1.374, 4.068, 23.255], [5.972, 1.546, 15.527], [8.379, 5.512, 21.725], [10.256, 5.968, 17.285], [6.655, 0.85, 17.579], [5.005, 4.516, 17.978], [6.358, 8.859, 18.235], [3.804, 8.627, 17.668], [6.622, 1.677, 21.249], [1.965, 9.335, 18.316], [1.367, 1.624, 23.192], [1.41, 0.453, 19.583], [3.123, 2.92, 22.831], [6.05, 6.367, 17.232], [6.624, 2.927, 22.835], [3.48, 5.82, 17.148], [4.877, 9.318, 23.252], [3.14, 1.941, 19.136], [10.121, 6.92, 21.234], [2.401, 2.156, 16.061], [8.647, 8.332, 19.058], [1.358, 8.265, 19.759], [10.185, 7.584, 15.758], [6.812, 7.005, 19.147], [6.627, 9.647, 21.438], [8.38, 9.324, 23.249], [8.156, 9.854, 17.935], [3.127, 4.391, 21.44], [5.77, 3.804, 15.835], [10.247, 1.717, 19.119], [10.124, 9.646, 21.428], [5.014, -0.057, 16.026], [3.122, 1.67, 21.244], [2.607, 0.714, 17.424], [4.877, 0.261, 21.729], [10.127, 8.173, 22.818], [1.375, 0.258, 21.717], [10.116, 1.674, 21.238], [4.761, 0.47, 19.301], [3.919, 2.283, 14.816], [8.335, 0.788, 19.565], [8.375, 1.632, 23.201], [4.877, 5.509, 21.728], [3.656, 3.055, 17.45], [3.128, 8.172, 22.822], [6.637, 6.925, 21.243], [3.131, 6.918, 21.239], [3.129, 9.643, 21.431], [4.871, 4.07, 23.26], [8.694, 9.252, 16.069], [8.379, 5.853, 19.513], [1.376, 6.876, 23.187], [5.194, 5.766, 19.561], [10.348, 7.104, 19.138], [9.637, 0.615, 15.445], [8.387, 6.881, 23.2], [6.626, 4.397, 21.446], [0.404, 9.463, 14.688], [8.375, 0.265, 21.723], [1.376, 5.504, 21.721], [6.469, 1.987, 19.222], [4.87, 1.627, 23.205], [1.41, 2.946, 19.033], [4.882, 6.877, 23.198], [8.376, 4.075, 23.256], [10.126, 4.391, 21.435], [4.804, 3.084, 19.581], [6.632, 8.174, 22.828], [10.122, 2.921, 22.827], [1.378, 9.318, 23.242], [4.607, 3.861, 14.447], [8.315, 4.353, 16.497], [4.488, 7.228, 16.739], [2.268, 5.348, 15.984], [1.384, 3.989, 16.549], [4.397, 7.343, 14.968], [5.084, -0.505, 17.729], [9.635, 3.373, 18.168], [2.986, 6.785, 14.062], [8.095, 1.872, 15.571], [9.77, 0.473, 13.016], [0.629, 4.395, 18.192], [8.64, 6.482, 15.224], [10.496, 8.262, 12.56], [6.707, 6.822, 13.849], [1.036, 5.496, 19.508], [6.872, 3.628, 18.198], [3.262, 5.004, 14.486], [5.719, 3.924, 13.1], [1.537, 6.76, 15.174]]}, "run_times": ["melt and quench of 2 cells with the learned potential PET-MAD, 64 runs (164 atoms): 3,128 to 5,920 s each on 4 vCPUs (AMD EPYC).", "r²SCAN relaxation, 128 runs (164 atoms): 128 to 1,549 s each on 16 vCPUs (AMD EPYC, Intel Xeon).", "HSE06 single point, 4 runs (164 atoms): 584 to 747 s each on 16 vCPUs (Intel Xeon)."]}